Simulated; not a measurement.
{"formula": "Ca2SiO4", "space_group": "I4/mmm", "property": "lattice thermal conductivity", "of": {"temperature_K": 300}, "method": {"name": "the phonons' Boltzmann equation with three-phonon, four-phonon and isotope scattering, and wave-like tunnelling between branches, on forces from r²SCAN", "program": "The DFT code, phono3py 4.13 and FourPhonon 1.3, with our own scripts for the force constants", "known_error": "In our test of r²SCAN near 300 K on 44 crystals that are bonded in three dimensions, it lay typically 13% above single crystals' measured values and 50% above polycrystals', and one in ten was off by a factor of 2."}, "notes": ["The crystal is taken as perfectly ordered, and any mixing of its elements on one kind of site, as in a solid solution, would usually lower the conductivity, and greatly if their masses differ widely.", "The conductivity is a mean over directions, for the perfect lattice as it is at 0 K, whether or not that survives to this temperature.", "The force constants were fitted to the forces in 98 randomly displaced supercells, with Born charges found by perturbation theory with r²SCAN.", "The strongest bonds set the cubic forces' share, which says little of a loosely held atom.", "The carriers' medians are weighted by the heat that each mode carries, and that of the free path needn't be the product of the other two. These medians follow whichever modes still carry the heat, so more scattering can raise them.", "Branches are counted from the lowest at each wavevector.", "The phonons' mesh has 1,690 wavevectors, and a listed mode's share of the heat is that of all its equivalent wavevectors together. The modes nearest Γ also stand for the longer waves that the mesh misses, so their shares, and those of the lowest frequencies, depend on the mesh.", "Tunnelling between branches is in the conductivity, and is left out of the shares of the heat and of the medians.", "The grains' walls are taken to scatter every phonon. The values by axis within one grain have the bulk crystal's tunnelling.", "An element's sites are numbered in the order in which the structure lists them.", "Wavevectors q are in the reciprocal axes of the conventional cell.", "The remaining notes are on the crystal's structure and ground state.", "The gap in r²SCAN is typically 20 to 30% too narrow, by our tests."], "structure": {"cell": {"a": 3.567, "c": 11.637}, "sites": [["Ca", "4e", 0, 0, 0.3538], ["Si", "2a", 0, 0, 0], ["O", "4c", 0, 0.5, 0], ["O", "4e", 0, 0, 0.1553]], "relaxed_in": "r²SCAN", "starting_structure": "a calculated one from the Materials Project"}, "values": {"conductivity_W_per_m_K": 16, "conductivity_by_axis_W_per_m_K": {"a": 18, "b": 18, "c": 13}, "isotopically_pure_conductivity_W_per_m_K": 17, "conductivity_in_100_nm_grains_W_per_m_K": 11, "conductivity_by_axis_within_one_100_nm_grain_W_per_m_K": {"a": 13, "b": 13, "c": 8.1}, "frequency_below_which_heat_is_carried_in_100_nm_grains_cm-1": {"50%": 168, "90%": 482}, "percent_of_heat_by_the_lowest_three_branches_in_100_nm_grains": 57, "lattice_thermal_diffusivity_mm2_per_s": 5.8, "isochoric_heat_capacity_MJ_per_m3_K": 2.85, "heat_carriers": {"median_free_path_nm": 36, "median_speed_km_per_s": 4.8, "median_lifetime_ps": 6.8, "percent_of_heat_capacity_that_carries_half_the_heat": 1.5}, "frequency_below_which_heat_is_carried_cm-1": {"50%": 133, "90%": 409}, "percent_of_heat_by_frequency_cm-1": {"0 to 100": 34, "100 to 200": 36, "200 to 300": 14, "300 to 400": 6, "400 to 500": 4, "500 to 600": 4, "over 600": 2}, "percent_of_heat_by_branch": {"1": 21, "2": 24, "3": 25, "4": 2, "5": 3, "6": 2, "7 to 21": 24}, "modes_that_carry_the_most_heat": [{"branch": 3, "at": "q = (1/13, 0, 1/5)", "equivalent_wavevectors": 8, "frequency_cm-1": 83, "speed_km_per_s": 8.8, "lifetime_ps": 22, "percent_of_heat": 4.5}, {"branch": 3, "at": "q = (1/13, 0, 0)", "equivalent_wavevectors": 4, "frequency_cm-1": 62, "speed_km_per_s": 8.5, "lifetime_ps": 22, "percent_of_heat": 2.6}, {"branch": 2, "at": "q = (1/13, 0, 1/5)", "equivalent_wavevectors": 8, "frequency_cm-1": 54, "speed_km_per_s": 5.8, "lifetime_ps": 27, "percent_of_heat": 2.4}, {"branch": 3, "at": "q = (1/13, 1/13, 1/5)", "equivalent_wavevectors": 8, "frequency_cm-1": 108, "speed_km_per_s": 8.7, "lifetime_ps": 12, "percent_of_heat": 2.2}, {"branch": 2, "at": "q = (1/13, 0, 0)", "equivalent_wavevectors": 4, "frequency_cm-1": 45, "speed_km_per_s": 6.0, "lifetime_ps": 35, "percent_of_heat": 2.1}, {"branch": 1, "at": "q = (1/13, 0, 0)", "equivalent_wavevectors": 4, "frequency_cm-1": 39, "speed_km_per_s": 5.4, "lifetime_ps": 40, "percent_of_heat": 2.0}, {"branch": 3, "at": "q = (2/13, 1/13, 1/5)", "equivalent_wavevectors": 16, "frequency_cm-1": 150, "speed_km_per_s": 7.7, "lifetime_ps": 7.1, "percent_of_heat": 1.6}, {"branch": 1, "at": "q = (0, 0, 1/5)", "equivalent_wavevectors": 2, "frequency_cm-1": 31, "speed_km_per_s": 5.3, "lifetime_ps": 82, "percent_of_heat": 1.4}], "heat_capacity_weighted_anharmonic_linewidth_percent_of_frequency": 1.6, "cubic_forces_at_classical_thermal_displacements_percent_of_harmonic": 12, "four_phonon_percent_of_heat_carrying_phonons_scattering": 7, "tunnelling_percent_of_conductivity": 3}, "ground_state": {"method": "r²SCAN", "program": "dft", "energy_above_hull_meV_per_atom": 153, "magnetic_order": "none"}, "notes_on_the_results": {"notes": ["The conductivity would be 8% higher without four-phonon scattering, and 1% lower in the relaxation-time approximation.", "Our own correction for the longest sound waves, which phono3py's mesh samples poorly, gives 10% of the conductivity.", "Tunnelling isn't calculated again for the mean values without four-phonon scattering, with one isotope of each element and in grains, but is held at 0.47 W/(m K).", "By the fitted force constants, the lowest optical mode at Γ is 203 cm⁻¹, moving the atoms mostly perpendicular to c, with 100% of its kinetic energy on Ca; and the lowest mode of the waves that double the cell, at the zone-boundary point q = (0, 0, 1), is 115 cm⁻¹, moving the atoms mostly perpendicular to c, with 41% of its kinetic energy on Ca, 39% on O (24% on O1 and 16% on O2) and 19% on Si.", "A separate calculation of its harmonic spectrum, by frozen waves, found no imaginary mode at its own wavevectors.", "The remaining notes are on the crystal's structure and ground state.", "The crystal lies 153 meV per atom above another structure of this formula, a measured one (COD 9014595) in space group Pnma."]}, "run_times": {"this_property": ["Drawing of randomly displaced supercells: 1 s on 4 vCPUs (Intel Xeon).", "r²SCAN single point, 102 runs: from 6 s (28 atoms, 2×2×2 k-mesh) to 19 s (35 atoms, 15 k-points) on 4 vCPUs (AMD EPYC), summing to 17 min.", "r²SCAN DFPT permittivity and Born charges with their ground state (7 atoms, 147 k-points, further k-points of its own for the field's response): 8 s on 4 vCPUs (AMD EPYC).", "phono3py and FourPhonon, phonon Boltzmann transport with three-phonon scattering and randomly sampled four-phonon processes, after a fit of force constants to given forces (7 atoms, 1,690 three-phonon q-points): 3.9 min on 16 vCPUs (Intel Xeon).", "Together these used 2.2 vCPU-hours."]}}